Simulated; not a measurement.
{"formula": "CrPd12Ga3", "space_group": "P4/mmm", "property": "orbital make-up of the electronic states", "method": {"name": "r²SCAN, with Löwdin's projections of the states", "program": "our DFT code", "known_error": "In our tests on 61 crystals, our DFT code and VASP agreed within 0.05 eV on a centre and 1 point on a share nine times in ten, but another choice of orbitals often changes a share by 10 to 60% of itself, and typically moves a centre by 0.1 eV, or by 0.3 for an early metal's d and 0.7 for a metal's p."}, "notes": ["Our DFT code projects the states on free atoms' orbitals, made orthogonal by Löwdin's method, and our own script averages over energy, so counts and shares are approximate.", "A shell's centre is the mean energy of the middle 80% of its filled states, over all its element's atoms, and its marks are the means around their 10% and 90% points. Its count includes its share of the bonds, so a formally empty shell has one too.", "Energies are from the Fermi level, and states are counted down to −12 eV, or −17 for Cr 3d, Ga 4s and Ga 4p. A shell may have gaps between its marks, so its centre is a mean and needn't be a level. Weight in a distant band can pull a mark far out, and the centre too.", "Densities of states are of both spins, and are converged to about 5%, except beside narrow peaks and in dips. Those at the Fermi level are averaged over about 0.1 eV, so beside a steep edge they take in its tail.", "The rest of the states lies in shells that aren't named, such as most elements' outer s, or in no orbital, as between the atoms. Most metals' empty p shells aren't projected on, so their neighbours' counts and shares take in part of that weight.", "The remaining notes are on the crystal's structure and ground state.", "r²SCAN puts the magnetic metals Cr, Fe and Co too low in energy beside many of their compounds, so one that has been made can seem unstable, most of all where that element is among its competing phases.", "r²SCAN can give a metal moments that are too large, or that the real one lacks, and can choose the wrong order."], "values": {"filled_shells": {"Cr 3d": {"electrons_per_atom": 4.8, "centre_eV": -1.89, "lower_mark_eV": -4.3, "upper_mark_eV": -0.3}, "Pd 4d": {"electrons_per_atom": 9.3, "centre_eV": -2.75, "lower_mark_eV": -4.7, "upper_mark_eV": -0.8}, "Ga 4s": {"electrons_per_atom": 1.2, "centre_eV": -6.47, "lower_mark_eV": -8.4, "upper_mark_eV": -0.7}, "Ga 4p": {"electrons_per_atom": 1.9, "centre_eV": -3.86, "lower_mark_eV": -5.8, "upper_mark_eV": -1.3}}, "states_at_the_fermi_level_per_eV_per_atom": 0.79, "mean_states_per_eV_per_atom_in_ranges_from_the_fermi_level": {"−1.5 to 0 eV": 1.26, "−0.3 to 0 eV": 1.1, "0 to 0.3 eV": 0.58, "0 to 1.5 eV": 0.3}, "shares_at_the_fermi_level_percent": {"Pd 4d": 78, "Cr 3d": 8, "Ga 4s": 4, "Ga 4p": 3, "the rest": 7}, "states_at_the_fermi_level_per_eV_per_atom_of_its_element": {"Cr 3d": 1.03, "Pd 4d": 0.81, "Ga 4s": 0.15, "Ga 4p": 0.13}}, "structure": {"cell": {"a": 3.896, "c": 15.46}, "sites": [["Cr", "1a", 0, 0, 0], ["Pd", "1c", 0.5, 0.5, 0], ["Pd", "1d", 0.5, 0.5, 0.5], ["Pd", "2h", 0.5, 0.5, 0.2491], ["Pd", "4i", 0, 0.5, 0.1252], ["Pd", "4i", 0, 0.5, 0.3747], ["Ga", "1b", 0, 0, 0.5], ["Ga", "2g", 0, 0, 0.2532]], "relaxed_in": "r²SCAN", "starting_structure": "a calculated one from the Alexandria database"}, "ground_state": {"method": "r²SCAN", "program": "our DFT code", "energy_above_hull_meV_per_atom": 40, "magnetic_order": "antiferromagnetic"}, "notes_on_the_results": {"notes": ["Within 1.5 eV of the Fermi level the density of states, per eV and atom and averaged over about 0.1 eV, is highest (2.11) at the lower end of that range. Within 1.5 eV of the Fermi level it is lowest (0.17) at +1.25 eV."]}, "run_times": {"this_property": ["Our DFT code, r²SCAN single point with density of states (32 atoms, 7×7×7 k-mesh, 12×12×12 k-mesh for the density of states, spin-polarised): 15 min on 16 vCPUs (Intel Xeon)."]}}